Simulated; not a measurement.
{"formula": "Mn6NiGaN2", "space_group": "Fm-3m", "property": "relaxed structure and formation energy", "method": {"name": "r²SCAN", "program": "dft", "known_error": "On magnetic metals in our tests, it missed measured formation enthalpies by 0.08 eV per atom and volumes by 2% on average. Its competing phases and elements may have used any of our builds. Put on one zero, their energies agreed within 0.13 meV per atom in nine of ten, but about one magnetic run in fifty ended in another state."}, "notes": ["A learned potential took the relaxation's first steps, and DFT finished it. No distortion of lower symmetry was looked for, except any that an order of spins or orbitals brings, so the crystal may be unstable against one.", "The hull is built from a list of measured and predicted phases of these elements, in the same method. Most of those were relaxed by a learned potential and then loosely by DFT, which in a few left the potential's cell as it was.", "In our tests the cohesive energies of 22 transition metals missed by 0.4 eV per atom on average, and a compound carries its elements' errors in proportion.", "The states at the Fermi level are averaged over about 0.1 eV.", "Our list of phases has no other structure of this formula, so none was compared.", "r²SCAN can give a metal moments that are too large, or that the real one lacks, and can choose the wrong order.", "r²SCAN's large moments on Mn made several metals' volumes over 5% too large in our tests."], "structure": {"cell": {"a": 7.853}, "sites": [["Mn", "24d", 0, 0.25, 0.25], ["Ni", "4a", 0, 0, 0], ["Ga", "4b", 0.5, 0.5, 0.5], ["N", "8c", 0.25, 0.25, 0.25]], "relaxed_in": "r²SCAN", "before_relaxation": {"source": "a calculated one, made by putting other elements into a structure from the Materials Project or the Crystallography Open Database and relaxing it with the learned potential PET-OMat", "space_group": "Fm-3m", "cell": {"a": 7.529}, "sites": [["Mn", "24d", 0, 0.25, 0.25], ["Ni", "4a", 0, 0, 0], ["Ga", "4b", 0.5, 0.5, 0.5], ["N", "8c", 0.25, 0.25, 0.25]]}}, "values": {"formation_energy_eV_per_atom": -0.391, "energy_above_hull_meV_per_atom": 23, "cohesive_energy_eV_per_atom": 4.04, "band_gap_eV": 0.0, "states_at_fermi_level_per_eV_per_atom": 0.28, "unenhanced_sommerfeld_coefficient_mJ_per_K2_per_mol_of_atoms": 0.67, "density_g_per_cm3": 6.67, "volume_Å3_per_atom": 12.11, "magnetic_order": "ferromagnetic", "kind_of_order_is_decided_in_this_method": true, "net_moment_μB_per_formula_unit": 21.14, "dimensions_of_bonding": 3, "is_polar": false, "nearest_neighbours_Å": {"Mn–N": 1.96, "Mn–Ga": 2.78, "Mn–Ni": 2.78}, "neighbours": {"Mn": "2 N at 1.96 Å (180° apart), 8 Mn at 2.78 Å, 2 Ni at 2.78 Å and 2 Ga at 2.78 Å", "Ni": "12 Mn at 2.78 Å [cuboctahedron]", "Ga": "12 Mn at 2.78 Å [cuboctahedron]", "N": "6 Mn at 1.96 Å [NMn₆ octahedron]"}, "shortest_distances_of_other_pairs_Å": {"Ni–Ga": 3.93}, "lowest_mixture_of_other_formulas": [{"formula": "Mn3N2", "space_group": "I4/mmm", "share_of_atoms": 0.5, "formation_energy_eV_per_atom": -0.585, "structure_is_from": "the Materials Project"}, {"formula": "Mn3Ga", "space_group": "I4/mmm", "share_of_atoms": 0.267, "formation_energy_eV_per_atom": -0.172, "structure_is_from": "the Materials Project"}, {"formula": "MnNi", "space_group": "Pm-3m", "share_of_atoms": 0.133, "formation_energy_eV_per_atom": -0.292, "structure_is_from": "the Materials Project"}, {"formula": "MnNiGa", "space_group": "P6_3/mmc", "share_of_atoms": 0.1, "formation_energy_eV_per_atom": -0.367, "structure_is_from": "the Materials Project"}], "energy_above_that_mixture_meV_per_atom": 23}, "notes_on_the_results": {"notes": ["The formation energy is relative to antiferromagnetic δ-Mn (lower in r²SCAN than its usual form), ferromagnetic fcc Ni, α-Ga and N₂ molecules.", "Its electrons could fill whole bands, but these overlap the next by at least 0.93 eV."]}, "run_times": {"relaxation_and_ground_state": ["r²SCAN single point, 10 runs (spin-polarised): from 7 s (10 atoms, 5×5×5 k-mesh) to 29 s (20 atoms, 36 k-points) on 4 vCPUs (AMD EPYC), summing to 2.5 min.", "r²SCAN single point, 8 runs (20 atoms, spin-polarised): from 12 s (216 k-points, light settings) to 38 s (512 k-points) on 16 vCPUs (AMD EPYC), summing to 2.4 min.", "r²SCAN relaxation, 4 runs (spin-polarised, 7 steps): from 11 s (10 atoms, 7×7×7 k-mesh) to 49 s (20 atoms, 150 k-points) on 16 vCPUs (AMD EPYC), summing to 2.1 min.", "r²SCAN single point with band energies (10 atoms, 1,024 k-points, bands at 72 k-points, spin-polarised): 13 s on 16 vCPUs (AMD EPYC).", "Together these used 87 vCPU-minutes."]}}